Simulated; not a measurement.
{"formula": "Ba2Au7As", "space_group": "P-4m2", "property": "orbital make-up of the electronic states", "method": {"name": "r²SCAN, with Löwdin's projections of the states", "program": "our DFT code", "known_error": "In our tests on 61 crystals, our DFT code and VASP agreed within 0.05 eV on a centre and 1 point on a share nine times in ten, but another choice of orbitals often changes a share by 10 to 60% of itself, and typically moves a centre by 0.1 eV, or by 0.3 for an early metal's d and 0.7 for a metal's p."}, "notes": ["Our DFT code projects the states on free atoms' orbitals, made orthogonal by Löwdin's method, and our own script averages over energy, so counts and shares are approximate.", "A shell's centre is the mean energy of the middle 80% of its filled states, over all its element's atoms, and its marks are the means around their 10% and 90% points. Its count includes its share of the bonds, so a formally empty shell has one too.", "Energies are from the Fermi level, and states are counted down to −12 eV, or −17 for Ba 5p, As 4s and As 4p. A shell may have gaps between its marks, so its centre is a mean and needn't be a level. Weight in a distant band can pull a mark far out, and the centre too.", "Densities of states are of both spins, and are converged to about 5%, except beside narrow peaks and in dips. Those at the Fermi level are averaged over about 0.1 eV, so beside a steep edge they take in its tail.", "The empty d shell of Ba is projected on for the shares, and not for the counts.", "The d shell of Ba is wide enough to take in part of the neighbours' states, so its weight at the Fermi level can be too high.", "These states are calculated without spin–orbit coupling, which would split Au 5d and Ba 5p."], "caution": "Some of these results are doubtful; see the notes after them.", "values": {"filled_shells": {"Ba 5p": {"electrons_per_atom": 6.0, "centre_eV": -13.69, "lower_mark_eV": -13.8, "upper_mark_eV": -13.5}, "Au 5d": {"electrons_per_atom": 9.8, "centre_eV": -4.2, "lower_mark_eV": -5.7, "upper_mark_eV": -2.4}, "As 4s": {"electrons_per_atom": 1.9, "centre_eV": -11.05, "lower_mark_eV": -12.1, "upper_mark_eV": -4.3}, "As 4p": {"electrons_per_atom": 3.9, "centre_eV": -3.38, "lower_mark_eV": -6.4, "upper_mark_eV": -0.7}}, "states_at_the_fermi_level_per_eV_per_atom": 0.27, "mean_states_per_eV_per_atom_in_ranges_from_the_fermi_level": {"−1.5 to 0 eV": 0.35, "−0.3 to 0 eV": 0.27, "0 to 0.3 eV": 0.28, "0 to 1.5 eV": 0.4}, "shares_at_the_fermi_level_percent": {"As 4p": 21, "Ba 5d": 19, "Au 5d": 18, "As 4s": 1, "the rest": 41}, "states_at_the_fermi_level_per_eV_per_atom_of_its_element": {"Ba 5d": 0.26, "Au 5d": 0.071, "As 4s": 0.03, "As 4p": 0.56}}, "structure": {"cell": {"a": 4.851, "c": 10.429}, "sites": [["Ba", "2g", 0, 0.5, 0.2457], ["Au", "1a", 0, 0, 0], ["Au", "1b", 0.5, 0.5, 0], ["Au", "1c", 0.5, 0.5, 0.5], ["Au", "2g", 0, 0.5, 0.6074], ["Au", "2g", 0, 0.5, 0.8674], ["As", "1d", 0, 0, 0.5]], "relaxed_in": "r²SCAN", "starting_structure": "a calculated one from the Alexandria database"}, "ground_state": {"method": "r²SCAN", "program": "our DFT code", "energy_above_hull_meV_per_atom": 107, "magnetic_order": "none"}, "notes_on_the_results": {"notes": ["Within 1.5 eV of the Fermi level the density of states, per eV and atom and averaged over about 0.1 eV, is highest (0.61) at +1.30 eV. Within 1.5 eV of the Fermi level it is lowest (0.26) at −0.60 eV.", "The rest of the states lies in shells that aren't named, such as most elements' outer s, or in no orbital, as between the atoms. At the Fermi level it is so large that the named shells are a poor description. Most metals' empty p shells aren't projected on, so their neighbours' counts and shares take in part of that weight."]}, "run_times": {"this_property": ["Our DFT code, r²SCAN single point with density of states, 2 runs (10 atoms, 256 k-points, 1,372-point k-mesh for the density of states): 40 to 53 s each on 16 vCPUs.", "Of these, the runs added for the analysis of the shells (methods run: r²SCAN) used 11 vCPU-minutes.", "Of these, the runs added for the analysis of the Fermi level (methods run: r²SCAN) used 14 vCPU-minutes.", "A calculation may also rest on runs that weren't added for it."]}}